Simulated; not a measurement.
{"formula": "Ca11Si4O18S", "space_group": "I4/mmm", "property": "Pockels effect", "method": {"name": "the symmetry of the structure as r²SCAN relaxed it, within 0.03 Å", "program": "dft", "known_error": "It is exact for that structure, but the relaxation can lose a weak distortion, and can't find one that the starting structure's symmetry forbids."}, "notes": ["The remaining notes are on the crystal's structure and ground state.", "A measured crystal that otherwise matches it is reported with a distortion to a lower symmetry, which the calculated one lacks.", "The gap in r²SCAN is typically 20 to 30% too narrow, by our tests."], "structure": {"cell": {"a": 10.425, "c": 8.829}, "sites": [["Ca", "2a", 0, 0, 0], ["Ca", "4c", 0, 0.5, 0], ["Ca", "16n", 0, 0.2492, 0.3011], ["Si", "8h", 0.2107, 0.2107, 0], ["O", "4d", 0, 0.5, 0.25], ["O", "16l", 0.1813, 0.3642, 0], ["O", "16m", 0.1446, 0.1446, 0.149], ["S", "2b", 0, 0, 0.5]], "relaxed_in": "r²SCAN", "starting_structure": "a measured one from the Crystallography Open Database"}, "values": {"largest_r_pm_per_V": 0.0, "largest_n3r_pm_per_V": 0.0, "largest_n3r_over_the_permittivity_along_the_field_pm_per_V": 0.0}, "ground_state": {"method": "r²SCAN", "program": "dft", "energy_above_hull_meV_per_atom": 21, "magnetic_order": "none"}, "notes_on_the_results": {"notes": ["It is zero, since the crystal has an inversion centre.", "The remaining notes are on the crystal's structure and ground state.", "The crystal's relaxation began in space group I-4m2 with 34 atoms in the primitive cell, and ended within 0.03 Å of the higher symmetry of space group I4/mmm."]}}